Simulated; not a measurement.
{"step": "Pt(acac)2* → Pt(acac)* + acac*", "abbreviations": {"acac": "acetylacetonate, C5H7O2"}, "face": "Pt(111)", "about": "Part of a network of reactions for the thermal atomic layer deposition of Pt on itself. The slab was cut from the crystal at rev-vdW-DF2's lattice (a = 3.954 Å), and is 6.8 Å thick, with its lowest 50% of atoms held. In rev-vdW-DF2's tests of this slab with Cl, CO and an adatom, a finer k-mesh than the energies' moved an energy of adsorption by up to 0.02 eV (1.5%), a wider cell (where the site was the same) by 0.03 eV (1.7%), and more held layers by 0.04 eV (2.7%), where the percentages are of those energies' mean size.", "method": "Plane-wave PAW DFT in our DFT code. rev-vdW-DF2 made the structures and vibrations, from starts that learned potentials proposed, and r²SCAN+rVV10, optB88-vdW and RPBE are single points on those structures. optB88-vdW is close kin to rev-vdW-DF2, so their agreement shows little, and RPBE has no dispersion, so it binds large fragments too weakly. A star marks what is adsorbed. Each fragment is alone in its cell on a clean face, where a film that grows is crowded and rough. Energies are electronic, with no zero-point energy unless they say so. The slab is Pt100, with its lowest 50 atoms held, in a cell of 1.69 nm² by 25 Å, with a dipole correction. Its k-mesh is 2×2 shifted for structures and 2×2 shifted for energies, which are extrapolated from a Gaussian smearing of 0.2 eV. Each energy had a search for lower electronic states. rev-vdW-DF2's also tested for a magnet, and the other methods have spin only where it found one. Wavenumbers are with the slab held still, so by the reduced mass the stretch of a bond to one of its atoms is too low, by up to about half where that atom is much the lighter. Reactants and products are each at their lowest found, and apart, from runs that aren't among those timed here. For a metal complex that any cycle doses, a whole silane, H2, O2, O3 and N2O, that is only among the forms in which it lands from the gas. Free molecules and solids were relaxed in rev-vdW-DF2 too, in cells and meshes of their own, and each method has one cutoff for them and the slab. Atoms count as bonded within 1.22 times the sum of their covalent radii plus 0.1 Å, and hollows of different stacking aren't told apart.", "search": "The learned potential PET-MAD began 32 scans, and refined the lowest, which it also tried at 24 other places. Another learned potential climbed from 32 copies of the lowest tops. DFT tried 2 of the lowest paths, and a lower one may exist. Moves between sites and conformers are taken to be faster than the step. One calculator jumped between all these structures, which is the likely cause of any warning on its trajectory's energy.", "known_errors": ["Against 15 barriers of small molecules on Ru, Rh, Ir and NiAl, derived from measurements (three are those of functionals that match molecular beams, one of them RPBE), the mean absolute error was 0.41 eV (46% of the mean size) in rev-vdW-DF2, 0.50 (55%) in r²SCAN+rVV10, 0.35 (39%) in optB88-vdW and 0.16 (18%) in RPBE. On average rev-vdW-DF2 put the 7 from the gas 0.56 eV (77%) too low, the 5 splittings on the surface 0.29 eV (31%) too low and the 3 recombinations 0.28 eV (22%) too high. In rev-vdW-DF2, 29 differences between them of over 0.2 eV (0.87 on average) were 58% off, and 86% had the right sign. So rev-vdW-DF2 missed our pass mark (0.2 eV and 25%, with differences under 50% off and 85% right in sign). RPBE met it. Trends between faces are barely tested. No measured case had a halogen, a precursor or a large ligand, or was on Mo or a silicide.", "In all 26 whole reactions that were checked against tabulated enthalpies (of metal halides, carbonyls and RuO₄), all four methods put the way from the gaseous precursor to the film too far uphill, by a mean 1.6 to 1.9 eV a molecule (47% to 57% of the mean size). Their spread doesn't show this error, and how it's shared among the steps is unknown.", "A random 162 steps were searched again on PET-MAD alone, about three times as hard and from another seed. In rev-vdW-DF2 its top was over 0.1 eV lower (about 14% of a typical barrier) in 24, and that much higher in 11. Only 10 of the lower ones were converged saddles that lead to the products, and those were at most 0.5 eV lower.", "As a test of the program alone, VASP made r²SCAN+rVV10 single points on the same structures for 1099 steps of smaller fragments without spin. Its barriers differed from our DFT code's by a mean 0.004 eV (0.6% of their mean size), and by at most 0.03."], "outcome": "The top is a saddle that was converged on DFT's forces, with a negative curvature along its mode. DFT relaxations from its two sides gave the structures before and after it. Those could stop at 0.05 eV/Å, so either may be a shelf and no true minimum. It's the highest point of a path of several stages, not all of which DFT followed. The saddle's mode hardly changes the reacting Pt–O distance, so it's mainly another motion, such as a turn, a slide or an approach to the slab.", "top_above_the_reactants_eV": {"rev-vdW-DF2": 1.03, "r²SCAN+rVV10": 1.06, "optB88-vdW": 1.06, "RPBE": 0.65, "range": "0.41 eV, 43% of their mean size (0.03 eV without RPBE)"}, "top_above_the_free_molecule_eV": {"rev-vdW-DF2": -1.44, "r²SCAN+rVV10": -2.14, "optB88-vdW": -1.56, "RPBE": 1.29, "range": "3.43 eV, 213% of their mean size (0.70 eV without RPBE)", "signs": "differ, but only by RPBE's"}, "reaction_energy_eV": {"rev-vdW-DF2": 0.47, "r²SCAN+rVV10": 0.54, "optB88-vdW": 0.58, "RPBE": -0.31, "range": "0.89 eV, 187% of their mean size (0.11 eV without RPBE)", "signs": "differ, but only by RPBE's"}, "rates": {"about": "By transition-state theory, at kT/h over the highest in free energy of the top and the two sides, with no tunnelling, diffusion or count of equivalent paths. Where two fragments meet, a constant is per site, and is to be multiplied by both coverages. The adsorbate's atoms vibrate harmonically on a rigid slab, with imaginary modes and those under 50 cm⁻¹ raised to that, which understates the entropy of what is loosely bound.", "°C": [200, 300, 400], "forward": {"rev-vdW-DF2_zero_point_change_to_the_top_eV": -0.09, "rev-vdW-DF2_prefactor_over_the_top_at_300_°C_per_s": "2.4e+14", "log10_rate_constant_per_s": {"rev-vdW-DF2": [4.3, 6.1, 7.5], "r²SCAN+rVV10": [3.9, 5.8, 7.2], "optB88-vdW": [4.0, 5.9, 7.3], "RPBE": [8.4, 9.5, 10.3], "range": [4.5, 3.7, 3.1], "range_without_RPBE": [0.4, 0.3, 0.3]}}, "backward": {"rev-vdW-DF2_zero_point_change_to_the_top_eV": -0.03, "rev-vdW-DF2_prefactor_over_the_top_at_300_°C_per_s": "8.9e+12", "log10_rate_constant_per_s": {"rev-vdW-DF2": [7.3, 8.3, 9.1], "r²SCAN+rVV10": [7.7, 8.6, 9.3], "optB88-vdW": [8.2, 9.0, 9.7], "RPBE": [3.1, 4.9, 6.1], "range": [5.1, 4.1, 3.6], "range_without_RPBE": [0.9, 0.7, 0.6]}}, "from_the_gas": {"about": "Of an ideal gas that is trapped at every collision, and then either leaves or takes this step, on 15 sites a nm².", "collisions_per_site_and_s_at_10_Pa": [4100.0, 3700.0, 3400.0], "log10_chance_per_collision": {"rev-vdW-DF2": [0.0, 0.0, 0.0], "r²SCAN+rVV10": [0.0, 0.0, 0.0], "optB88-vdW": [0.0, 0.0, 0.0], "RPBE": [-19.3, -16.9, -15.2], "range": [19.3, 16.9, 15.2], "range_without_RPBE": [0.0, 0.0, 0.0]}}}, "in_rev-vdW-DF2": {"apart": {"Pt(acac)2*": "Pt to 1 Pt; C to 1 Pt (×2)", "Pt(acac)*": "Pt to 3 Pt", "acac*": "O to 1 Pt (×2); C to 1 Pt (×2)"}, "along_the_path": {"before": {"eV_against_the_top_on_the_structures_mesh": -0.35, "parting_Pt1–O29_Å": 2.15, "bonded": "Pt to 3 Pt; C to 1 Pt (×2); O to 1 Pt"}, "top": {"eV_against_the_top_on_the_structures_mesh": 0.0, "parting_Pt1–O29_Å": 3.32, "bonded": "Pt to 3 Pt; C to 1 Pt (×2); O to 1 Pt"}, "after": {"eV_against_the_top_on_the_structures_mesh": -0.02, "parting_Pt1–O29_Å": 3.22, "bonded": "Pt to 3 Pt; C to 1 Pt (×2); O to 1 Pt (×2)"}}, "at_the_top": {"bonds_to_the_slab_Å": {"Pt1–Pt(s)": [2.52, 2.52, 2.73], "C8–Pt(s)": [2.15], "O21–Pt(s)": [2.17], "C22–Pt(s)": [2.1]}, "own_bonds_Å": {"C2–C6": 1.5, "Pt1–O7": 2.15, "C6–O7": 1.26, "C6–C8": 1.49, "C8–C10": 1.49, "C10–C11": 1.5, "Pt1–O15": 2.16, "C10–O15": 1.26, "C16–C20": 1.5, "C20–O21": 1.25, "C20–C22": 1.49, "C22–C24": 1.52, "C24–C25": 1.51, "C24–O29": 1.23}, "bader_charge_e": 0.09, "bader_charges_e": {"Pt1": 0.41, "C2": 0.0, "C6": 0.84, "O7": -1.03, "C8": -0.08, "C10": 0.84, "C11": 0.0, "O15": -1.03, "C16": 0.01, "C20": 0.87, "O21": -1.04, "C22": -0.09, "C24": 0.94, "C25": -0.01, "O29": -1.11}, "work_function_eV": {"clean": 5.94, "with_it": 4.51}, "d_band_centre_of_the_bonded_atoms_when_clean_eV": -2.17, "largest_move_of_a_slab_atom_Å": 0.43, "wavenumbers_cm-1": "10i 46 55 57 70 76 85 95 97 97 108 119 123 126 131 158 164 170 192 214 224 226 244 260 299 354 367 440 465 479 500 549 557 601 605 658 663 792 847 866 875 940 949 953 968 976 987 1001 1005 1021 1043 1111 1150 1171 1194 1277 1303 1325 1326 1333 1340 1396 1397 1397 1399 1409 1411 1414 1417 1508 1529 1535 1604 2913 2922 2922 2936 2972 2977 2984 2986 2991 3010 3044 3056 3056 3058", "structure_Å": "Pt1 0.00 0.00 1.91; C2 -2.30 3.18 3.58; H3 -2.50 3.96 2.83; H4 -1.93 3.68 4.49; H5 -3.22 2.63 3.80; C6 -1.25 2.25 3.06; O7 -1.41 1.01 3.18; C8 0.00 2.83 2.49; H9 -0.01 3.93 2.55; C10 1.23 2.25 3.07; C11 2.29 3.18 3.58; H12 3.20 2.63 3.85; H13 1.91 3.73 4.47; H14 2.51 3.93 2.80; O15 1.40 1.01 3.20; C16 -3.45 -4.55 3.90; H17 -3.99 -5.47 3.63; H18 -4.16 -3.77 4.20; H19 -2.77 -4.80 4.73; C20 -2.67 -4.10 2.69; O21 -2.95 -2.98 2.20; C22 -1.56 -4.97 2.24; H23 -1.69 -5.99 2.62; C24 -0.22 -4.43 2.71; C25 0.72 -5.44 3.33; H26 0.42 -5.57 4.39; H27 1.75 -5.06 3.31; H28 0.65 -6.41 2.83; O29 0.07 -3.23 2.66; Pt(s) -1.54 -0.31 -0.06; Pt(s) 0.01 2.29 0.41; Pt(s) 1.57 -0.34 -0.03; Pt(s) -2.85 -2.71 0.05; Pt(s) -1.39 -5.12 0.14"}}, "notes": ["Pt(acac)2* is taken as it lands from the gas, with no full bond from its Pt to the slab. A form with one may be much lower, and may be the one in which it lands on another face.", "Whatever has over nine atoms other than H is in a wider cell than the rest. Each energy is taken against its own cell's clean slab.", "In RPBE the reactant lies above the free molecule at this structure, so that method's rates here mean little."], "run_times": ["a search for a fragment's poses with the learned potential PET-MAD (129 atoms): 2,065 s on 16 vCPUs (AMD EPYC).", "a search for a step's saddles with the learned potential PET-MAD (129 atoms): 3,147 s on 16 vCPUs (AMD EPYC).", "rev-vdW-DF2 search for a saddle and its ends in our DFT code, with the learned potential PET-MAD choosing the steps (129 atoms): 4,888 s on 16 vCPUs (Intel Xeon).", "rev-vdW-DF2 relaxation of a slab in our DFT code (100 atoms): 124 s on 16 vCPUs (Intel Xeon).", "rev-vdW-DF2 single point on a slab in our DFT code, with a search for lower electronic states, 3 runs (100 to 129 atoms): 39 to 1,522 s each on 16 vCPUs (AMD EPYC, Intel Xeon).", "r²SCAN+rVV10 single point on a slab in our DFT code, with a search for lower electronic states, 2 runs (100 to 129 atoms): 258 to 660 s each on 16 vCPUs (AMD EPYC, Intel Xeon).", "optB88-vdW single point on a slab in our DFT code, with a search for lower electronic states, 2 runs (100 to 129 atoms): 83 to 117 s each on 16 vCPUs (AMD EPYC).", "RPBE single point on a slab in our DFT code, with a search for lower electronic states, 2 runs (100 to 129 atoms): 97 to 174 s each on 16 vCPUs (Intel Xeon).", "searches for saddles and their ends with a learned potential, and not DFT (129 atoms): 24 s on one shared H100.", "rev-vdW-DF2 force constants of an adsorbate by finite differences in our DFT code, 5 runs (129 atoms): 1,983 to 4,498 s each on 16 vCPUs (AMD EPYC, Intel Xeon)."]}